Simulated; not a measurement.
{"formula": "Cr5O9", "space_group": "P-1", "property": "Bader charges", "method": {"name": "r²SCAN+U (U = 1 eV on Cr), with Bader's analysis of the density", "program": "our DFT code", "known_error": "In our tests on over 100 crystals, our DFT code's and VASP's mean charges of an element differed by 0.01 e in the median, and by about 0.3 e at most, in perchlorates, where our DFT code's match a calculation with all the electrons."}, "notes": ["Sites are numbered by element in the order of the structure's list, and are given only where an element's atoms differ by 0.05 e or more.", "A Bader charge is not an oxidation state: in a salt it's usually smaller, and in an alloy it also counts how the atoms share the space.", "Our own script averages the atoms' charges, and gives any maximum of the density on a bond between two like atoms of a non-metal or metalloid to those atoms.", "Electrons between the atoms, as in an electride, count as an atom's unless the density has a maximum there.", "The remaining notes are on the crystal's structure and ground state.", "r²SCAN+U can choose the wrong magnetic order, or give one to a crystal that really has none."], "caution": "The crystal's structure or ground state is in some doubt; see the notes after the results.", "structure": {"cell": {"a": 5.357, "b": 6.953, "c": 8.278, "alpha": 70.17, "beta": 73.92, "gamma": 72.11}, "sites": [["Cr", "1a", 0, 0, 0], ["Cr", "1c", 0, 0.5, 0], ["Cr", "2i", 0.281, 0.1712, 0.5721], ["Cr", "2i", 0.2885, 0.6709, 0.5739], ["Cr", "2i", 0.3406, 0.1578, 0.2107], ["Cr", "2i", 0.3496, 0.6534, 0.207], ["O", "2i", 0.0134, 0.1883, 0.7678], ["O", "2i", 0.0708, 0.1903, 0.4162], ["O", "2i", 0.0845, 0.1982, 0.0769], ["O", "2i", 0.2591, 0.46, 0.1316], ["O", "2i", 0.283, 0.4888, 0.8008], ["O", "2i", 0.3088, 0.4678, 0.4561], ["O", "2i", 0.3689, 0.8518, 0.9802], ["O", "2i", 0.4138, 0.8688, 0.6359], ["O", "2i", 0.4152, 0.8438, 0.322]], "relaxed_in": "r²SCAN+U (U = 1 eV on Cr)", "starting_structure": "a guess, made by putting other elements into another crystal's structure, and relaxing or resizing it with learned potentials"}, "values": {"mean_charges_e": {"Cr": 2.0, "O": -1.11}, "charges_of_unlike_sites_e": {"Cr1": 2.06, "Cr2": 2.07, "Cr3": 1.96, "Cr4": 1.95, "Cr5": 2.01, "Cr6": 2.01, "O1": -1.08, "O2": -1.07, "O3": -1.07, "O4": -1.06, "O5": -1.07, "O6": -1.2, "O7": -1.07, "O8": -1.18, "O9": -1.21}, "mean_basin_volumes_Å3": {"Cr": 7.2, "O": 11.1}}, "ground_state": {"method": "r²SCAN+U", "program": "our DFT code", "energy_above_hull_meV_per_atom": 13, "magnetic_order": "ferromagnetic"}, "notes_on_the_results": {"notes": ["The remaining notes are on the crystal's structure and ground state.", "The crystal comes out as a metal with its U, which suits insulators: a U favours moments, and an order of charges or orbitals that would open a gap can be missed."]}, "run_times": {"this_property": ["Our DFT code, r²SCAN+U single point with Bader charges (28 atoms, 378 k-points, spin-polarised): 2.2 min on 16 vCPUs (AMD EPYC)."]}}